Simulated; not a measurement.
{"formula": "Ag2O", "space_group": "Pn-3m", "property": "point defect", "of": {"defect": "interstitial O"}, "method": {"name": "r²SCAN supercell at one k-point, searched from several starting structures in PBEsol, relaxed in VASP, given its energies by single points in our DFT code, corrected for its size, and set against HSE06's band edges", "program": "VASP 6.6.1 for the supercells' structures, with our DFT code for their energies, our DFT code for the band edges and the permittivity, and pydefect 0.10.1 for the correction", "known_error": "This sort of defect wasn't checked systematically, but donors' levels deeper than 0.1 eV were 0.4 eV from measured ones on average, and anion vacancies' 0.6 eV; formation energies were 0.5 eV off for Schottky and Frenkel pairs, nearly all in halides, and a like calculation of neutral oxygen vacancies was 0.8 eV off. All those tests but the oxygen vacancies' had VASP's energies for the supercells, and not our DFT code's. The cells weren't relaxed again in our DFT code, which would usually change the energies only slightly. A capture's relaxation and emission peak are more sensitive to that."}, "notes": ["Charges from +2 to −2 were calculated, in a supercell of 48 atoms whose images lie 9.5 Å apart. There, at one mean-value k-point, away from Γ, VASP relaxed 19 defect structures with PBEsol, and then, with r²SCAN, the best at each charge that the defect held. A relaxation stops, often at its first step in the second functional, once it is predicted to gain under 4 meV more in the first or 8 meV in the second, and that gain is counted. One that runs out of steps may have up to 50 meV left. The size correction (after Kumagai and Oba) uses a static permittivity of 6.9, from our DFT code's perturbation theory with r²SCAN. That functional gives this crystal a direct gap of only 0.24 eV, so the permittivity is a rough one, from a coarse k-mesh that avoids the points of high symmetry.", "The remaining notes are on the crystal's structure and ground state.", "r²SCAN puts Cu's and Ag's filled d levels too high, so such a compound's gap is typically 0.8 to 1.5 eV too narrow, and can close."], "caution": "Some of these results are doubtful; see the notes after them.", "values": {"host_band_gap_eV": 1.14, "stable_charges": [1, 0, -1], "transition_levels": [{"charges": "+1/0", "above_valence_band_eV": 0.37, "below_conduction_band_eV": 0.77}, {"charges": "0/-1", "above_valence_band_eV": 1.12, "below_conduction_band_eV": 0.02}], "formation_energy_with_fermi_level_at_valence_band_top_eV": {"+1": 0.77, "0": 1.14, "-1": 2.26, "-2": 4.31}, "formation_energy_with_fermi_level_in_mid_gap_eV": 1.14, "growth_for_these_energies": {"chemical_potentials_from_elements_at_0_K_eV": {"O": -0.3}, "in_equilibrium_with": ["solid Ag₃O from the Materials Project"]}, "unpaired_electrons": {"+1": 1, "0": 0, "-1": 1}, "capture_of_a_carrier": {"charge_before": 1, "captures": "electron", "zero_phonon_line_eV": 0.77, "relaxation_energy_eV": 0.38, "mean_phonon_energy_meV": 26, "huang_rhys_factor": null, "classical_barrier_to_nonradiative_capture_eV": 0.1, "emission_peak_if_radiative_eV": 0.4, "emission_width_at_300_K_eV": 0.34}}, "structure": {"origin_choice": 2, "cell": {"a": 4.757}, "sites": [["Ag", "4b", 0, 0, 0], ["O", "2a", 0.25, 0.25, 0.25]], "relaxed_in": "r²SCAN", "starting_structure": "a measured one from the Crystallography Open Database"}, "ground_state": {"method": "r²SCAN", "program": "our DFT code", "energy_above_hull_meV_per_atom": 0, "magnetic_order": "none"}, "notes_on_the_results": {"notes": ["Aligned by the mean electrostatic potential, HSE06's valence-band top lies 0.60 eV below r²SCAN's, and its conduction-band bottom 0.30 eV above r²SCAN's, whose gap is 0.24 eV with the supercell's settings. Unless it is said below, a deep level stays put while those edges move, so its depth changes by that edge's shift.", "The formation energies and levels are from single points in our DFT code with r²SCAN, at the same k-point, on the structures that VASP relaxed: the perfect cell's and the defect's at charges of +2, +1, 0, −1 and −2. The elements' energies are our DFT code's too, as the chemical potentials are. The structures, the spins, the orbitals that decide which states count and the relaxation that follows a capture are VASP's. So are r²SCAN's own gap and band edges above.", "At a charge of −1, with one unpaired electron and 54% of the atoms' spin on one O and one Ag, it has 4 Ag at 2.12 to 2.51 Å, and one Ag atom has moved 1.0 Å towards it. At a charge of 0, it has 2 Ag at 2.06 Å. At a charge of +1, with one unpaired electron and 55% of the atoms' spin on one O and one Ag, it has 3 Ag at 2.07 to 2.21 Å.", "By these energies the crystal can't form from O₂ at 1000 K and 1 bar (−1.10 eV for O), so the growth that needs the least of that gas is taken, whether or not it is the best. From its element at 0 K, whatever else that would form, it costs 0.30 eV less.", "At a charge of +1 the defect can capture an electron from the conduction-band bottom, which frees 0.77 eV. The atoms then move, by 10.4 amu^½ Å in mass-weighted distance, and give 0.38 eV to phonons, so the emission peaks at 0.40 eV. Of that relaxation, 0.02 eV is the correction for the cell's size, mostly for the ions' polarisation beyond it. The motion and its forces are only those within the cell. By the forces that set off that motion, the phonons' mean energy is 26 meV, and so the Huang–Rhys factor is 14. That makes the band 0.23 eV wide at half its height in the cold, and 0.34 eV at 300 K. The two states' parabolas cross 0.10 eV up, which is the classical barrier to capture without light. Any error in HSE06's gap passes into these energies. Stiff modes rule the phonons' mean energy, and far softer ones the atoms' motion, so that Huang–Rhys factor can't be trusted. In our tests in GaN, this method's emission peaks were 0.15 to 0.9 eV too low.", "At a charge of +2, 0 and −2 at least one starting structure didn't settle, or rearranged the whole cell, and is left out.", "With the Fermi level at the valence-band top, the formation energy is 2.10 eV at a charge of +2. By these runs that charge is never stable, and in a larger cell the defect may not keep it.", "At a charge of −2, where it isn't stable, the last carriers may be the band's own, which only so small a cell holds near the defect. The level (+1/0) lies inside r²SCAN's own valence band, and would leave the gap if it moved with that edge to HSE06's. The level (0/−1) lies inside r²SCAN's own conduction band, and would leave the gap if it moved with that edge to HSE06's. The level (0/−1) lies so near the conduction-band bottom that the charge −1 may not be stable. Each charge's spin was chosen at a k-point that splits degenerate levels, and in PBEsol unless another came close there, so a higher one may be the true one. Only the nearest neighbours are listed, so longer bonds may be left out."]}, "run_times": {"this_property": ["Our DFT code, r²SCAN single point, 7 runs: from 7 s (6 atoms, 5×5×5 k-mesh) to 43 s (49 atoms, 1 k-point, spin-polarised, charged cell) on 4 vCPUs (Intel Xeon), summing to 2.7 min.", "Our DFT code, HSE06 single point (6 atoms, 128 k-points): 10 s on 16 vCPUs (AMD EPYC).", "Our DFT code, r²SCAN single point with band energies (6 atoms, 256 k-points, bands at 4 k-points): 9 s on 4 vCPUs (Intel Xeon).", "Our DFT code, r²SCAN DFPT permittivity and Born charges with their ground state (6 atoms, 5×5×5 k-mesh): 2.3 min on 4 vCPUs (Intel Xeon).", "Our DFT code, r²SCAN DFPT Γ-point phonons with their ground state (6 atoms, 5×5×5 k-mesh): 10 min on 4 vCPUs (Intel Xeon).", "pydefect, finite-size charge corrections, 17 runs: 2 to 4 s each on 4 vCPUs (Intel Xeon), summing to 44 s.", "Its runs, timed or not, include those on the perfect crystal, and any on an element, but not those behind its hull of competing phases."]}}